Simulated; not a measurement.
{"formula": "LiPb2NiO6", "space_group": "P1", "property": "refractive index and optical absorption", "method": {"name": "r²SCAN+U by independent particles, moved to HSE06's gap, without excitons, local fields, phonons or spin–orbit coupling", "program": "dft", "known_error": "We have no test on magnets, and in our tests on 54 other crystals with direct gaps over 1.2 eV, it missed the refractive index measured below the gap by 3% on average."}, "notes": ["HSE06 can hold up moments and open a false gap in a compound that is really a metal, as many with one d electron or a mixed valence are.", "The onsets share the error of HSE06's gap. In our tests on 44 magnetic insulators of 3d metals, HSE06 missed the measured gap, mostly an edge of absorption, by 0.7 eV on average, and was usually too wide.", "The remaining notes are on the crystal's structure and ground state.", "In our tests on oxides, the gap in r²SCAN with a U missed measured ones by 0.5 eV on average, and was about as often too wide as too narrow.", "r²SCAN+U can choose the wrong magnetic order, or give one to a crystal that really has none."], "caution": "Some of these results are doubtful; see the notes after them.", "structure": {"cell": {"a": 5.284, "b": 5.295, "c": 5.582, "alpha": 63.6, "beta": 61.76, "gamma": 61.33}, "sites": [["Li", "1a", 0, 0, 0], ["Pb", "1a", 0.2639, 0.2704, 0.1886], ["Pb", "1a", 0.7755, 0.783, 0.6661], ["Ni", "1a", 0.4717, 0.478, 0.5661], ["O", "1a", 0.1153, 0.3748, 0.8187], ["O", "1a", 0.1992, 0.8528, 0.3389], ["O", "1a", 0.367, 0.6818, 0.8258], ["O", "1a", 0.583, 0.2238, 0.353], ["O", "1a", 0.6856, 0.1033, 0.8473], ["O", "1a", 0.8279, 0.5876, 0.3546]], "relaxed_in": "r²SCAN+U (U = 2.4 eV on Ni)", "starting_structure": "a calculated one from the Alexandria database"}, "values": {"refractive_index_at_long_wavelengths": 2.52, "electronic_permittivity": 6.35, "refractive_index_at_589_nm": 2.75, "refractive_index_at_589_nm_by_polarisation": {"at 56° from c": 2.44, "at 41° from c": 2.78, "at 32° from a": 3.01}, "birefringence_at_long_wavelengths": 0.233, "birefringence_at_589_nm": 0.575, "abbe_number": null, "onset_of_direct_absorption_at_1_per_μm_eV": 1.73, "onset_above_band_gap_eV": 0.36, "onset_of_direct_absorption_at_10_per_μm_eV": 2.74, "direct_absorption_at_589_nm_per_μm": 7.0, "efficiency_of_an_ideal_solar_cell_0.5_μm_thick_by_direct_absorption_percent": 24.2}, "ground_state": {"method": "r²SCAN+U", "program": "dft", "energy_above_hull_meV_per_atom": 33, "magnetic_order": "ferromagnetic", "kind_of_order_is_decided_in_this_method": false}, "notes_on_the_results": {"notes": ["Every transition is moved up by 0.89 eV, which makes the least direct gap 1.37 eV, as in HSE06. That is also its band gap.", "The transition across r²SCAN+U's least direct gap, at Γ, is weak: its Kane energy 2|p|²/m is 0.09 eV, as a mean over polarisations. The first transition at that point whose mean Kane energy is 1 eV or more lies 1.15 eV higher.", "Direct absorption that is under 1 per μm, but can still matter in a thick piece, begins at the least direct gap of 1.37 eV.", "Some polarisation reaches 1 per μm at 1.55 eV, and at 1.79 eV all of them do, a spread of 0.24 eV. The first polarisation lies at 48° from a and the last at 56° from c, 87° apart.", "Up to 8 eV, the mean ε₂, smoothed by 0.1 eV, has peaks of 1.5 at 2.1 eV and 7.0 at 5.0 eV.", "Light of 589 nm lies above the direct gap, so the index there is the real part of a complex one, which we haven't tested and which can change fast with the wavelength. The mean index rises by 0.1593 from 656 to 486 nm, for an Abbe number of 11.0, which doesn't count, since the crystal absorbs at or near those wavelengths.", "Sunlight (AM1.5G) offers 34.1 mA/cm² above the band gap of 1.37 eV, of which a film 500 nm thick on a mirror, with no reflection at its front, absorbs 24.8. With only the radiative loss of a perfect absorber with that gap, a film's efficiency would be 24.2%. That is as uncertain as the absorption near the edge.", "The shift exceeds the gap that it corrects, so the strength of the absorption near the edge is uncertain. Where that absorption is strong, the index is uncertain too, even at long wavelengths. In a magnet one shift for all transitions is crude, and those within an ion's own shell, which colour many such crystals, are missing. If p, d or f levels of Pb form a band edge, spin–orbit coupling mixes them, which can brighten a weak or forbidden transition, though not one that parity forbids, and can shrink the spread between polarisations.", "The remaining notes are on the crystal's structure and ground state.", "The magnetic order is undecided, since the lowest states are too close to rank with confidence.", "The gap depends on the order: in r²SCAN+U and on the same k-points, another state, with opposed spins and no net moment, has a gap that is 0.08 eV wider."]}, "run_times": {"this_property": ["HSE06 single point (10 atoms, 4×4×4 k-mesh, spin-polarised): 28 s on 16 vCPUs (Intel Xeon).", "r²SCAN+U single point with independent-particle optics (10 atoms, 392 k-points, 76 bands, k·p interpolation between the k-points, spin-polarised): 98 s on 16 vCPUs (Intel Xeon).", "r²SCAN+U single point with independent-particle optics (10 atoms, 392 k-points, 1 k-point for the optics, 17 empty bands, spin-polarised): 57 s on 16 vCPUs (Intel Xeon).", "Together these used 49 vCPU-minutes."]}}